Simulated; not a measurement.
{"formula": "AlP", "space_group": "F-43m", "property": "the elastic constants, and the bulk, shear and Young's moduli", "method": {"name": "small strains, starting from the crystal as relaxed in r²SCAN+D3", "program": "our DFT code", "run_in": "r²SCAN+D3", "as_run": ["Our DFT code strained the relaxed crystal, in r²SCAN+D3."], "in_general": "The cell is strained slightly along each independent direction, its atoms are relaxed, and the elastic constants are read from the stresses, in the ground state's own method and magnetic order. The moduli are Hill's means for a dense polycrystal at 0 K. They say how a perfect crystal gives at first, and nothing of when it yields or breaks. Our DFT code, VASP or ABINIT gives the forces and stresses, and our own scripts fit the constants to them. Outside our DFT code they also relax the atoms, and they correct VASP's stress for its cutoff."}, "notes": ["Our DFT code strained the relaxed crystal, in r²SCAN+D3."], "values": {"bulk_modulus_in_GPa": 93, "shear_modulus_in_GPa": 52, "Young's_modulus_in_GPa": 131}, "structure": {"cell": {"a": 5.457}, "sites": [["Al", "4a", 0, 0, 0], ["P", "4c", 0.25, 0.25, 0.25]], "relaxed_in": "r²SCAN+D3", "starting_structure": "a measured one from the Crystallography Open Database"}, "notes_on_the_results": {"notes": ["Elastic constants in GPa (atoms relaxed under strains of about 1%): C₁₁ = 139, C₁₂ = 69.5, C₄₄ = 67.4.", "A polycrystal, by Hill's mean: bulk modulus 92.7 GPa, shear modulus 51.7 GPa, Young's modulus 131 GPa, Poisson's ratio 0.26."]}, "run_times": {"this_calculation": ["Our DFT code, r²SCAN+D3 relaxation in a fixed cell for the elastic constants, 2 runs (2 atoms, 432 k-points, 3 steps): 5 s each on 4 vCPUs (Intel Xeon)."]}}